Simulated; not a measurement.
{"formula": "GeTe2", "space_group": "C2/c", "property": "Bader charges", "method": {"name": "r²SCAN+rVV10, with Bader's analysis of the density", "program": "our DFT code", "known_error": "In our tests on over 100 crystals, our DFT code's and VASP's mean charges of an element differed by 0.01 e in the median, and by about 0.3 e at most, in perchlorates, where our DFT code's match a calculation with all the electrons."}, "notes": ["A Bader charge is not an oxidation state: in a salt it's usually smaller, and in an alloy it also counts how the atoms share the space.", "Our own script averages the atoms' charges, and gives any maximum of the density on a bond between two like atoms of a non-metal or metalloid to those atoms.", "Electrons between the atoms, as in an electride, count as an atom's unless the density has a maximum there.", "The values leave out spin–orbit coupling."], "structure": {"cell": {"a": 11.08, "b": 6.756, "c": 6.626, "beta": 122.22}, "sites": [["Ge", "4e", 0, -0.0011, 0.25], ["Te", "8f", 0.1389, 0.2271, 0.6222]], "relaxed_in": "r²SCAN+rVV10", "starting_structure": "a calculated one from the Alexandria database"}, "values": {"mean_charges_e": {"Ge": 0.45, "Te": -0.22}, "mean_basin_volumes_Å3": {"Ge": 19.3, "Te": 42.8}}, "ground_state": {"method": "r²SCAN+rVV10", "program": "our DFT code", "energy_above_hull_meV_per_atom": 60, "magnetic_order": "none"}, "notes_on_the_results": {"notes": ["The remaining notes are on the crystal's structure and ground state.", "Another structure of this formula, one built by analogy with a form of GeSe₂, in space group I-42d, whose strongest bonds, judged by their lengths, form a three-dimensional network, lies 35 meV per atom below the crystal."]}, "run_times": {"this_property": ["Our DFT code, r²SCAN+rVV10 single point with Bader charges (6 atoms, 448 k-points): 16 s on 16 vCPUs (AMD EPYC)."]}}